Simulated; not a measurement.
{"formula": "Y3TeSe2", "space_group": "P-3m1", "property": "electric field gradients and quadrupole couplings", "method": {"name": "r²SCAN+rVV10", "program": "dft", "known_error": "In our tests on 74 crystals, 83 quadrupole couplings of various elements lay typically 10% from the measured ones, and within 25% four times in five, though small ones can be far off."}, "notes": ["The gradients are for atoms at rest. Vzz is the tensor's principal value of largest size. A site's number counts its element's sites in the structure's order.", "Spin–orbit coupling is left out, which can move the gradients at and beside Te. In our tests it moved some heavy elements' by next to nothing, and Bi's in Bi₂Se₃ by over half."], "caution": "Some of these results are doubtful; see the notes after them.", "values": {"sites": {"Y1": {"Vzz_1e21_V_per_m2": 0.65, "asymmetry": 0.0}, "Y2": {"Vzz_1e21_V_per_m2": 0.2, "asymmetry": 0.0}, "Te": {"Vzz_1e21_V_per_m2": 5.0, "asymmetry": 0.0}, "Se": {"Vzz_1e21_V_per_m2": -1.48, "asymmetry": 0.0, "Vzz_axis": "along c"}}}, "structure": {"cell": {"a": 4.156, "c": 10.161}, "sites": [["Y", "1a", 0, 0, 0], ["Y", "2d", "1/3", "2/3", 0.3088], ["Te", "1b", 0, 0, 0.5], ["Se", "2d", "1/3", "2/3", 0.8426]], "relaxed_in": "r²SCAN+rVV10", "starting_structure": "a calculated one from the Open Quantum Materials Database"}, "ground_state": {"method": "r²SCAN+rVV10", "program": "dft", "energy_above_hull_meV_per_atom": 45, "magnetic_order": "none"}, "notes_on_the_results": {"notes": ["By Löwdin's projections, Se's p orbital along the axis of Vzz holds 1.56 electrons, and the two across it 1.55 each on average. These counts move charge from anions to cations, so they compare only between sites with like neighbours, and to about 0.03 electron. In our tests an imbalance of under 0.2 electron followed the gradient poorly.", "At Y1, Y2 and Te, a coarser mesh of k-points may change the gradient by up to a quarter, or by 0.04 × 10²¹ V/m² where it is small."]}, "run_times": {"this_property": ["r²SCAN+rVV10 single point with electric field gradients (6 atoms, 3,087 k-points): 7 s on 16 vCPUs (AMD EPYC).", "r²SCAN+rVV10 single point with electric field gradients (6 atoms, 1,125 k-points): 22 s on 4 vCPUs (AMD EPYC).", "r²SCAN+rVV10 single point (6 atoms, 576 k-points): 24 s on 4 vCPUs (AMD EPYC).", "Together these used 4.9 vCPU-minutes."]}}